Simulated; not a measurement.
{"property": "core-level binding energies and their shifts (XPS)", "surface": "bare Rh(111)", "species": "AlHMe2 (hydridodimethylaluminium), after a reaction on the surface. It is split into C2H6Al (bonded to the surface's Rh) and H (bonded to the surface's Rh). Within the adsorbate 1 Al–H bond opened.", "structure_from": "r²SCAN+rVV10 in our DFT code relaxed it, after a search with a learned potential. That search was for the whole adsorbate and met this product on the way, so other products may lie lower, and the barrier to it wasn't calculated. In that functional it lies at -3.51 eV from the clean slab and the free adsorbate.", "series": ["Core levels of the products of the adsorption of compounds of Al on bare Rh(111), changing the ligands", "Core levels of the products of the adsorption of AlHMe2 on the close-packed faces of bare metals, changing the metal"], "slab": "The slab was cut from the bulk crystal, with 4 atomic layers. The lowest 2 are held at the bulk's places. Here its cell has 64 Rh, Al, 7 H and 2 C in all, on 0.99 nm², which makes 1.01 of the added species per nm².", "definition": "A binding energy is the energy that takes one electron out of that atom's core shell, with the other electrons relaxed and the nuclei held, as in the main line of an X-ray photoelectron spectrum (XPS). It counts from the Fermi level. For a shift from a gas, the clean face's work function is added. A shift is this line less the other, so that a positive one is a higher binding energy. Its initial-state part is the change in the depth of the shell's Kohn–Sham level without a hole, and its final-state part is the rest, which is negative where the hole is better screened. Satellites, multiplets and vibrations are left out.", "method": "Plane-wave PAW DFT in VASP 6.6.1, in r²SCAN, RPBE and PBEsol, all on that one structure, with a cutoff of 450 eV, real-space projectors, Gaussian smearing of 0.15 eV, a Γ-centred 3×3 mesh, and the Coulomb kernel cut off across the vacuum. The PAW files are Rh, Al_GW, H and C. Each energy is the difference of two self-consistent total energies, with and without the hole (ΔSCF). The hole is spherical and has no spin, and the rest of the core is frozen. The runs have no spin. The electron goes to the Fermi level. Our own classical correction, for a charge and its mirror image with the calculated dipole, takes out the repulsion of the hole's periodic images. Charges are Bader's, from critic2, and count the hole's own. They're only a rough guide to a shift, since a hole makes its atom's basin swell, and the border between two atoms of one element moves easily. So a species' gain of Bader electrons overstates what the hole draws from the slab, most of all where its atom is bonded to the surface. A bond here is a distance within about 0.4 Å of the sum of two covalent radii. For H that is 0.3 Å, so a line's fragment may be named without an H that bridges to the surface.", "scale": "The calculation gives only differences, so each functional is made to match one measured line of each element, which no shift depends on: Al 2p3/2 at 72.7 eV from the Fermi level in aluminium (as given by Preobrajenski et al., 2021); C 1s at 290.84 eV in CH4 gas (as given by Wang and Chong, 2025); Rh 3d5/2 at 307.2 eV from the Fermi level in rhodium (as given by the X-Ray Data Booklet).", "known_errors": "Our lab check was on faces of metals, clean and with atoms or small molecules. r²SCAN missed 19 measured shifts of the substrate's own top atoms by 0.07 eV on average, or 20% of their mean size (RPBE by 0.06 eV and PBEsol by 0.06 eV), and by 0.1 at most, and had the right sign in 15 of the 15 of 0.2 eV or more. It missed 34 binding energies by 0.20 eV on average, or 0.05% (RPBE by 0.26 eV and PBEsol by 0.27 eV), and by 0.7 at most. In a change of those from one species or surface to another it missed by 0.29 eV, or 23% of the changes' mean size. That met our own marks. It had no case like this one, with such a species on this sort of substrate, so these values' errors may be larger. The scale of Al is set in a metallic crystal, and carries over to other materials less well. On such scales r²SCAN's binding energies of gases were off from measurements by -0.1 to +0.1 eV for Sn, -1.2 to -0.3 eV for Ti, -1.1 to -0.3 eV for Cr, +0.3 to +0.4 eV for Fe and +0.2 to +0.9 eV for Co (at most 0.3%), and no other element was tested. A distance between such a line and another element's has that error too, and shifts between like compounds should be surer. On the molecules by which we chose the PAW files, r²SCAN's shifts differed on average from those of all-electron PySCF, whose whole core relaxes, by 0.15 eV for Al (6%; 6 molecules; 0.09 eV in the final-state part alone) and 0.05 eV for C (1%; 10 molecules; 0.03 eV in the final-state part alone). No all-electron calculation has tested the frozen core of Rh. In tests on Al, Cu or Ru, a line moved by 0.02 eV on average and 0.07 at most with the holes twice as far apart, at the same coverage (6 holes, in PBEsol); by 0.01 eV on average and 0.02 at most with a finer k-mesh (6 holes, in PBEsol); by 0.04 eV on average and 0.14 at most with a cutoff of 600 eV and exact projectors (6 holes, in r²SCAN). At the top of a tall species the holes' distance moved one by 0.11 eV. No thicker slab of a metal was tested. No shift of a surface species from a free molecule was checked against measurements, and such a one also has the error of the face's vacuum level. The lines are for this coverage, and include the field of the species in the other cells. In three PBEsol tests outside metals, a quarter of the coverage moved a line by 0.14 to 0.37 eV, or 14 to 27% of the species' change to the vacuum level. A line also depends on its structure: bonds 0.02 Å shorter moved one molecule's Hf 4f by 0.22 eV.", "substrate": {"about": "Its own lines are of a hole in a supercell of 64 atoms of the bulk crystal, at the slab's calculated lattice. The scales' crystals have lattices of their own, so even a pure metal's line can differ a little from the one that sets its scale.", "binding_energy_eV": {"Rh 3d5/2": {"r²SCAN": 307.22, "RPBE": 307.22, "PBEsol": 307.22}}, "clean_face's_work_function_eV": {"r²SCAN": 5.14, "RPBE": 4.97, "PBEsol": 5.29}, "work_function_with_the_species_in_r²SCAN_eV": 4.71}, "lines": [{"line": "Al 2p3/2", "atom": "Al1", "which_is": "Al in C2H6Al, bonded to 2 C, and to 3 Rh of the surface", "atoms_like_it_with_itself": 1, "bond_lengths_ang": {"C": [1.94, 2.34], "surface Rh": [2.43, 2.44, 2.49]}, "height_over_the_clean_face's_outermost_heavy_atom_ang": 2.0, "binding_energy_eV": {"r²SCAN": 72.4, "RPBE": 72.45, "PBEsol": 72.42}, "shifts": [{"from": "free AlHMe2's Al bonded to H and 2 C", "eV": {"r²SCAN": -2.27, "RPBE": -2.33, "PBEsol": -2.07}, "initial-state_part_in_r²SCAN_eV": 1.12, "final-state_part_in_r²SCAN_eV": -3.39}], "in_r²SCAN": {"bader_charge_without_and_with_the_hole_e": [2.08, 1.36], "species'_gain_of_bader_electrons_with_the_hole": 1.5, "correction_for_the_hole's_images_already_included_eV": -0.01}}, {"line": "C 1s", "atom": "C2", "which_is": "C in C2H6Al, bonded to 3 H and Al, and to Rh of the surface", "atoms_like_it_with_itself": 1, "bond_lengths_ang": {"H": [1.1, 1.1, 1.1], "Al": [2.34], "surface Rh": [2.14]}, "height_over_the_clean_face's_outermost_heavy_atom_ang": 2.3, "binding_energy_eV": {"r²SCAN": 283.46, "RPBE": 283.51, "PBEsol": 283.51}, "shifts": [{"from": "free AlHMe2's C bonded to 3 H and Al", "eV": {"r²SCAN": -1.06, "RPBE": -1.17, "PBEsol": -0.95}, "initial-state_part_in_r²SCAN_eV": 2.05, "final-state_part_in_r²SCAN_eV": -3.11}], "in_r²SCAN": {"bader_charge_without_and_with_the_hole_e": [-0.34, -1.21], "species'_gain_of_bader_electrons_with_the_hole": 0.68, "correction_for_the_hole's_images_already_included_eV": -0.02}}, {"line": "C 1s", "atom": "C3", "which_is": "C in C2H6Al, bonded to 3 H and Al", "atoms_like_it_with_itself": 1, "bond_lengths_ang": {"H": [1.09, 1.09, 1.09], "Al": [1.94]}, "height_over_the_clean_face's_outermost_heavy_atom_ang": 3.8, "binding_energy_eV": {"r²SCAN": 283.27, "RPBE": 283.36, "PBEsol": 283.33}, "shifts": [{"from": "free AlHMe2's C bonded to 3 H and Al", "eV": {"r²SCAN": -1.25, "RPBE": -1.32, "PBEsol": -1.13}, "initial-state_part_in_r²SCAN_eV": 0.75, "final-state_part_in_r²SCAN_eV": -2.0}], "in_r²SCAN": {"bader_charge_without_and_with_the_hole_e": [-0.71, -1.36], "species'_gain_of_bader_electrons_with_the_hole": 0.55, "correction_for_the_hole's_images_already_included_eV": -0.2}}, {"line": "Rh 3d5/2", "atom": "Rh4", "which_is": "surface Rh bonded to 9 Rh, and to C and Al of the species", "atoms_like_it_with_itself": 1, "bond_lengths_ang": {"Rh": "2.66 to 2.83", "species C": [2.14], "species Al": [2.49]}, "height_over_the_clean_face's_outermost_heavy_atom_ang": 0.2, "binding_energy_eV": {"r²SCAN": 307.22, "RPBE": 307.17, "PBEsol": 307.13}, "shifts": [{"from": "the substrate's own line", "eV": {"r²SCAN": 0.0, "RPBE": -0.05, "PBEsol": -0.09}, "initial-state_part_in_r²SCAN_eV": -0.31, "final-state_part_in_r²SCAN_eV": 0.31}], "in_r²SCAN": {"bader_charge_without_and_with_the_hole_e": [-0.17, -0.24], "correction_for_the_hole's_images_already_included_eV": 0.0}}, {"line": "Rh 3d5/2", "atom": "Rh5", "which_is": "surface Rh bonded to H and 9 Rh", "atoms_like_it_with_itself": 2, "bond_lengths_ang": {"H": [1.88], "Rh": "2.64 to 2.74"}, "height_over_the_clean_face's_outermost_heavy_atom_ang": 0.0, "binding_energy_eV": {"r²SCAN": 306.81, "RPBE": 306.8, "PBEsol": 306.79}, "shifts": [{"from": "the substrate's own line", "eV": {"r²SCAN": -0.41, "RPBE": -0.42, "PBEsol": -0.42}, "initial-state_part_in_r²SCAN_eV": -0.46, "final-state_part_in_r²SCAN_eV": 0.05}], "in_r²SCAN": {"bader_charge_without_and_with_the_hole_e": [-0.01, -0.12], "correction_for_the_hole's_images_already_included_eV": 0.0}}, {"line": "Rh 3d5/2", "atom": "Rh6", "which_is": "surface Rh bonded to H and 9 Rh, and to Al of the species", "atoms_like_it_with_itself": 1, "bond_lengths_ang": {"H": [1.79], "Rh": "2.68 to 2.76", "species Al": [2.43]}, "height_over_the_clean_face's_outermost_heavy_atom_ang": 0.1, "binding_energy_eV": {"r²SCAN": 306.91, "RPBE": 306.89, "PBEsol": 306.86}, "shifts": [{"from": "the substrate's own line", "eV": {"r²SCAN": -0.31, "RPBE": -0.33, "PBEsol": -0.36}, "initial-state_part_in_r²SCAN_eV": -0.51, "final-state_part_in_r²SCAN_eV": 0.2}], "in_r²SCAN": {"bader_charge_without_and_with_the_hole_e": [-0.41, -0.44], "correction_for_the_hole's_images_already_included_eV": 0.0}}, {"line": "Rh 3d5/2", "atom": "Rh7", "which_is": "surface Rh bonded to 9 Rh, and to Al of the species", "atoms_like_it_with_itself": 1, "bond_lengths_ang": {"Rh": "2.63 to 2.78", "species Al": [2.44]}, "height_over_the_clean_face's_outermost_heavy_atom_ang": 0.0, "binding_energy_eV": {"r²SCAN": 306.85, "RPBE": 306.83, "PBEsol": 306.81}, "shifts": [{"from": "the substrate's own line", "eV": {"r²SCAN": -0.37, "RPBE": -0.39, "PBEsol": -0.41}, "initial-state_part_in_r²SCAN_eV": -0.52, "final-state_part_in_r²SCAN_eV": 0.15}], "in_r²SCAN": {"bader_charge_without_and_with_the_hole_e": [-0.46, -0.49], "correction_for_the_hole's_images_already_included_eV": 0.0}}], "agreement_of_the_functionals": {"shifts_whose_sign_they_agree_on": 6, "shifts_whose_sign_they_disagree_on": 0, "other_shifts_within_0.1_eV_of_zero_in_one_or_more": 1, "their_mean_span": "0.12 eV, or 15% of the shifts' mean size"}, "clean_face's_top_atoms'_binding_energies_in_r²SCAN_eV": ["Rh bonded to 9 Rh, 0.0 Å deep: 306.79", "Rh bonded to 12 Rh, 2.2 Å deep: 307.41"], "structure": {"about": "In Å, with z along the outward normal. The atoms with lines are numbered, and the rest of the species and the slab's nearest atoms follow.", "cell_ang": [[10.714, 0.0, 0.0], [-5.357, 9.279, 0.0], [0.0, 0.0, 21.0]], "atoms": ["Al1 0.00 0.00 0.00", "C2 2.06 -1.05 0.35", "C3 -0.54 0.23 1.86", "Rh4 1.56 -0.86 -1.73", "Rh5 -3.81 -5.46 -1.93", "Rh6 0.19 1.51 -1.90", "Rh7 -1.21 -0.87 -1.94", "H 0.16 0.89 2.39", "H -0.57 -0.72 2.38", "H -1.53 0.68 1.90", "H 1.48 -1.79 0.91", "H 3.08 -1.46 0.28", "H 2.17 -0.14 0.94", "H 0.17 3.01 -0.93", "Rh 4.22 -0.83 -1.96", "Rh -3.83 -0.84 -1.96", "Rh -2.50 -3.16 -1.96", "Rh -2.48 -0.06 -4.12", "Rh -2.50 -4.71 -4.11", "Rh -1.14 -2.39 -4.12", "Rh 2.86 -3.18 -1.97", "Rh -1.15 -5.48 -1.96", "Rh -5.17 -4.71 -4.11", "Rh 0.19 -0.07 -4.07", "Rh -1.15 2.24 -4.11", "Rh 0.17 -3.17 -1.96", "Rh -2.48 -7.79 -1.96", "Rh 1.53 2.25 -4.11", "Rh -2.52 1.48 -1.95", "Rh -1.19 3.82 -1.93", "Rh -5.17 -3.14 -1.96", "Rh 1.52 -2.37 -4.09", "Rh 2.84 -0.07 -4.09"]}, "run_times": ["the ground state of a slab in VASP, in PBEsol and then RPBE and then r²SCAN (74 atoms): 2,155 s on 16 vCPUs (Intel Xeon).", "a core hole of a slab in VASP, in PBEsol and then RPBE and then r²SCAN, 7 runs (74 atoms): 1,697 to 2,755 s each on 16 vCPUs (AMD EPYC, Intel Xeon)."]}